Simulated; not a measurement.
{"formula": "Li2W2O7", "space_group": "P-1", "property": "Seebeck coefficient against doping and temperature", "of": {"carriers": "electrons"}, "method": {"name": "Boltzmann equation at a constant relaxation time, on r²SCAN's bands with spin–orbit coupling", "program": "The DFT code and BoltzTraP2 26.3.1", "known_error": "In our only tests with gaps over 1 eV in r²SCAN, on three oxides and TiCoSb, whose gaps reach 2.2 eV, it fell short of all 14 measured coefficients, typically by a third."}, "notes": ["BoltzTraP2 interpolated the bands from 82 k-points that symmetry leaves distinct, and misses further points near the edges by about 3 meV.", "Each mass is that of one parabolic band with as many electrons and the same conductivity or Seebeck coefficient.", "The values without an axis are for grains of all orientations side by side. In so low a symmetry the axes are the conductivity's principal ones, which are found anew at each doping and temperature.", "While one sign of carrier conducts, the coefficient depends on how the relaxation time changes with energy, and not on its length. The second set of values has scattering in proportion to the density of states, which in doped crystals missed measurements by more, nearly always falling short, and sometimes had the wrong sign.", "The highest power factor is sought among the dopings of 10¹⁷ to 10²¹ per cm³ that give the coefficient the carriers' own sign, and leave the Fermi level within 0.5 eV of the gap.", "Doping only moves the Fermi level in the static crystal's bands, which is crude at 10²¹ per cm³. Phonon drag and polarons are left out, and whether the crystal can be so doped or so heated isn't calculated.", "The remaining notes are on the crystal's structure and ground state.", "In a wide-gap oxide of Ti, V, Nb, Ta, Mo or W, the gap in r²SCAN is typically 0 to 15% below the measured edge of absorption, by our tests."], "caution": "Some of these results are doubtful; see the notes after them.", "values": {"net_doping_per_cm3": [1e+18, 1e+19, 1e+20, 1e+21], "seebeck_coefficient_microvolt_per_K": {"300 K": [-700, -502, -306, -123], "600 K": [-759, -561, -362, -163], "900 K": [-786, -588, -389, -188]}, "seebeck_coefficient_with_scattering_by_density_of_states_microvolt_per_K": {"300 K": [-630, -432, -238, -72], "600 K": [-725, -526, -329, -138], "900 K": [-770, -571, -373, -178]}, "seebeck_coefficient_by_axis_microvolt_per_K": {"best conducting": {"300 K": [-723, -525, -330, -146], "600 K": [-772, -574, -375, -173], "900 K": [-791, -593, -394, -191]}, "second": {"300 K": [-670, -471, -273, -75], "600 K": [-730, -531, -333, -133], "900 K": [-769, -571, -372, -175]}, "third": {"300 K": [-672, -473, -277, -97], "600 K": [-749, -551, -353, -157], "900 K": [-788, -590, -392, -196]}}, "conductivity_over_relaxation_time_1e18_per_ohm_m_s": {"300 K": [0.0028, 0.028, 0.27, 2.0], "600 K": [0.0015, 0.015, 0.15, 1.3], "900 K": [0.0011, 0.011, 0.1, 0.92]}, "conductivity_over_relaxation_time_by_axis_1e18_per_ohm_m_s": {"best conducting": {"300 K": [0.0048, 0.048, 0.46, 3.9], "600 K": [0.003, 0.03, 0.3, 2.6], "900 K": [0.0022, 0.022, 0.21, 1.9]}, "second": {"300 K": [0.0028, 0.028, 0.27, 1.6], "600 K": [0.0012, 0.012, 0.11, 0.87], "900 K": [0.00072, 0.0072, 0.071, 0.59]}, "third": {"300 K": [0.00086, 0.0085, 0.08, 0.49], "600 K": [0.00039, 0.0039, 0.038, 0.31], "900 K": [0.00027, 0.0027, 0.026, 0.23]}}, "fermi_level_above_the_conduction_band_bottom_eV": {"300 K": [-0.16, -0.1, -0.04, 0.04], "600 K": [-0.38, -0.26, -0.14, -0.01], "900 K": [-0.6, -0.43, -0.25, -0.06]}, "conductivity_mass_in_electron_masses": {"300 K": [10, 10, 10, 14], "600 K": [19, 19, 19, 22], "900 K": [27, 27, 27, 31]}, "seebeck_mass_in_electron_masses": {"300 K": [5.0, 5.0, 5.0, 4.7], "600 K": [3.9, 3.9, 3.9, 3.4], "900 K": [3.2, 3.2, 3.2, 2.9]}, "highest_power_factor_over_relaxation_time_1e10_W_per_m_K2_s": {"300 K": 3.6, "600 K": 3.5, "900 K": 3.3}, "doping_at_that_power_factor_per_cm3": {"300 K": 4e+20, "600 K": 7e+20, "900 K": 9e+20}, "seebeck_coefficient_at_that_power_factor_microvolt_per_K": {"300 K": -184, "600 K": -196, "900 K": -202}, "gap_of_these_bands_eV": 4.03}, "structure": {"cell": {"a": 5.06, "b": 7.05, "c": 8.33, "alpha": 69.66, "beta": 77.45, "gamma": 84.83}, "sites": [["Li", "2i", 0.1409, 0.5024, 0.2667], ["Li", "2i", 0.3094, 0.2393, 0.9046], ["W", "2i", 0.1873, 0.9508, 0.3354], ["W", "2i", 0.3017, 0.7465, 0.822], ["O", "2i", 0.0497, 0.1065, 0.1323], ["O", "2i", 0.0798, 0.7119, 0.3679], ["O", "2i", 0.1789, 0.5216, 0.8201], ["O", "2i", 0.1801, 0.9144, 0.5749], ["O", "2i", 0.353, 0.2523, 0.2999], ["O", "2i", 0.3554, 0.6868, 0.0362], ["O", "2i", 0.4608, 0.0622, 0.766]], "relaxed_in": "r²SCAN", "starting_structure": "a measured one from the Crystallography Open Database"}, "ground_state": {"method": "r²SCAN", "program": "dft", "energy_above_hull_meV_per_atom": 0, "magnetic_order": "none"}, "notes_on_the_results": {"notes": ["The electrons are so heavy that they may hop rather than move in bands, which the calculation assumes.", "The bands have a gap of 4.03 eV, against a gap of 4.06 eV without spin–orbit coupling.", "Within 0.3 eV of their bottom, the conduction bands have minima at the zone-boundary point k = (0.5, 0.5, 0.5) (one valley) and at the zone-boundary point k = (0.5, 0, 0) (one valley, 0.25 eV higher). Here k is in the reciprocal axes of the conventional cell. Valleys with a barrier of under 15 meV between them count as one."]}, "run_times": {"this_property": ["r²SCAN+SOC single point with band energies, 2 runs (22 atoms, 45 k-points): 25 s (bands at 40 k-points) and 31 s (bands at 82 k-points) on 16 vCPUs (AMD EPYC).", "BoltzTraP2, band interpolation and Boltzmann transport (22 atoms, 21 bands, 82 irreducible k-points): 4 s on 4 vCPUs (AMD EPYC).", "BoltzTraP2, band interpolation and search for valleys (22 atoms, 21 bands, 82 irreducible k-points): 2 s on 4 vCPUs (AMD EPYC).", "Together these used 15 vCPU-minutes."]}}